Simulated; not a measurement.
{"formula": "CsH", "space_group": "Fm-3m", "property": "relaxed structure and ground state", "method": {"name": "r²SCAN", "program": "dft", "in_general": "The crystal is relaxed with density functional theory in a plane-wave PAW code, using r²SCAN, a meta-GGA functional, with spin. DFT starts from a learned potential's guess (PET-MAD or PET-OMat) where that lies near the starting structure, and from the starting structure too where the guess goes far. A few collinear magnetic orders are tried wherever a moment survives, and the relaxation keeps the starting symmetry unless such an order lowers it. All this is at 0 K, for perfectly ordered crystals, without zero-point energy, spin–orbit coupling, a Hubbard U or long-range dispersion forces."}, "values": {"volume_Å3_per_atom": 32.4, "density_g_per_cm3": 3.43, "formation_energy_eV_per_atom": -0.26, "cohesive_energy_eV_per_atom": 1.77, "band_gap_eV": 2.68, "least_direct_gap_eV": 2.68, "magnetic_order": "none"}, "structure": {"cell": {"a": 6.376}, "sites": [["Cs", "4a", 0, 0, 0], ["H", "4b", 0.5, 0.5, 0.5]], "relaxed_in": "r²SCAN", "starting_structure": "a measured one from the Crystallography Open Database", "before_relaxation": {"space_group": "Fm-3m", "cell": {"a": 6.376}, "sites": [["Cs", "4a", 0, 0, 0], ["H", "4b", 0.5, 0.5, 0.5]]}}, "measured": ["Measured at an unlisted temperature: a = 6.376 Å (Wyckoff, Crystal Structures, volume 1, 1963; COD 9008622). The relaxed volume is the same."], "notes_on_the_results": {"notes": ["Relaxed CsH: space group Fm-3m, 2 atoms in the primitive cell, 32.40 Å³ per atom, 3.43 g/cm³", "Neighbours: Cs has 6 H at 3.19 Å [CsH₆ octahedron]. H has 6 Cs at 3.19 Å.", "Formation energy: −0.260 eV per atom, from bcc Cs (space group Im-3m) and H₂ molecules.", "Magnetism: no moments survive from a start with parallel spins.", "Band gap (r²SCAN): 2.68 eV, direct, at L."]}, "run_times": {"this_calculation": ["r²SCAN single point, 2 runs (2 atoms): 2 s (5×5×5 k-mesh, spin-polarised) and 2 s (8×8×8 k-mesh) on 4 vCPUs (AMD EPYC).", "r²SCAN relaxation (2 atoms, 5×5×5 k-mesh, 2 steps): 1 s on 4 vCPUs (AMD EPYC).", "r²SCAN single point with band energies, 3 runs (2 atoms, 5×5×5 k-mesh): from 1 s (bands at 47 k-points) to 2 s (bands at 7 k-points) on 4 vCPUs (AMD EPYC), summing to 5 s.", "Together these used 40 vCPU-seconds."]}}